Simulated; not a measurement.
{"formula": "Rb3CdH5", "space_group": "I4/mcm", "property": "band gap", "method": {"name": "HSE06, without phonons or spin–orbit coupling, but for the values that name the coupling", "program": "dft", "known_error": "In our tests on crystals other than halides to which it gave 4 to 6 eV, HSE06 missed 14 measured band gaps by 0.4 eV on average, nearly always too narrow, and 28 edges of absorption by as much, either way."}, "notes": ["HSE06's band edges were sought on its k-mesh, at points where the ground state's bands lie at or near their edges, and where its own levels pointed to a narrower gap. So a place that symmetry doesn't fix is usually taken from those bands, and is only rough.", "Coordinates of k are in the reciprocal axes of the conventional cell."], "values": {"band_gap_eV": 4.16, "gap_type": "indirect", "valence_top_at": "Γ", "conduction_bottom_at": "near k = (0.25, 0, 0)", "least_direct_gap_eV": 4.24, "least_direct_gap_at": "near k = (0.17, 0, 0)", "band_gap_with_spin_orbit_eV": 4.16}, "structure": {"cell": {"a": 7.958, "c": 12.14}, "sites": [["Rb", "4a", 0, 0, 0.25], ["Rb", "8h", 0.1797, 0.6797, 0], ["Cd", "4b", 0, 0.5, 0.25], ["H", "4c", 0, 0, 0], ["H", "16l", 0.1295, 0.6295, 0.3409]], "relaxed_in": "r²SCAN", "starting_structure": "a calculated one from the Alexandria database"}, "ground_state": {"method": "r²SCAN", "program": "dft", "energy_above_hull_meV_per_atom": 0, "band_gap_eV": 3.58, "magnetic_order": "none"}, "notes_on_the_results": {"notes": ["At their nearest, the two edges' k-points lie 0.20 Å⁻¹ apart.", "Spin–orbit coupling doesn't change the gap in r²SCAN on this structure, and so is taken not to change HSE06's."]}, "run_times": {"this_property": ["HSE06 single point with band energies (18 atoms, 16 k-points, bands at 4 k-points): 13 s on 16 vCPUs (AMD EPYC).", "r²SCAN+SOC single point with band energies (18 atoms, 3×3×3 k-mesh, with a search for the band edges over many further k-points): 10 s on 16 vCPUs (AMD EPYC).", "Together these used 6.1 vCPU-minutes.", "Of these, the runs added for a study of the band edges with spin–orbit coupling (methods run: r²SCAN+SOC) used 2.7 vCPU-minutes.", "A calculation may also rest on runs that weren't added for it."]}}